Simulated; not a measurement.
{"formula": "Al2WO6", "space_group": "P4_2/mnm", "property": "phonon spectrum", "method": {"name": "harmonic phonons by finite displacements in r²SCAN", "program": "The DFT code for the forces and phonopy 4.13 for the interpolation, with our own scripts for the force constants and sums", "known_error": "In our tests of r²SCAN on insulators without moments, the highest optical frequency at Γ, without any longitudinal shift, was typically 1.3% from the measured one (91 crystals) and the entropy at 298 K 1.2% (62), with nine in ten within about 6 and 4%, but one soft polar mode was 30% too low."}, "notes": ["The force constants are from frozen waves at 8 distinct wavevectors, on a superlattice that is at least 12 Å across.", "The LO–TO splitting is from Born charges and ε∞ found by perturbation theory with r²SCAN.", "The sums over the modes are given whether or not the crystal survives to each temperature, and leave out anharmonicity and thermal expansion.", "An instability between the calculated wavevectors could be missed, as could a weak one to a uniform strain.", "The Debye temperature is that of a Debye spectrum with the same mean frequency, and can lie far from the usual one, which rests on the sound waves.", "The dispersion's lines are in the reciprocal axes of the conventional cell, and run from Γ up to the wave that doubles the primitive cell. A point with * is interpolated, which is least sure for the lowest branches, and can make a real mode imaginary. At ζ = 0 the longitudinal modes have their shift for that direction.", "The values leave out spin–orbit coupling.", "The remaining notes are on the crystal's structure and ground state.", "The gap in r²SCAN is typically 20 to 30% too narrow, by our tests."], "structure": {"cell": {"a": 4.486, "c": 8.604}, "sites": [["Al", "4e", 0, 0, 0.3359], ["W", "2a", 0, 0, 0], ["O", "4f", 0.3048, 0.3048, 0], ["O", "8j", 0.3017, 0.3017, 0.3338]], "relaxed_in": "r²SCAN", "starting_structure": "a calculated one from the Alexandria database"}, "values": {"has_imaginary_modes": false, "highest_frequency_cm-1": 905, "optical_frequencies_at_gamma_cm-1": [88, 88, 174, 187, 255, 255, 275, 275, 278, 283, 325, 325, 332, 332, 332, 333, 376, 376, 383, 383, 398, 398, 428, 439, 453, 459, 459, 459, 468, 468, 480, 499, 499, 544, 544, 556, 576, 579, 579, 582, 643, 643, 679, 686, 686, 704, 736, 776, 813, 885, 905], "frequencies_at_zone_boundary_cm-1": {"Z": [69, 69, 85, 85, 156, 156, 205, 205, 229, 229, 269, 269, 331, 331, 335, 335, 340, 340, 367, 367, 373, 373, 382, 382, 403, 403, 464, 464, 465, 465, 484, 484, 485, 485, 521, 521, 543, 543, 580, 580, 581, 581, 639, 639, 670, 670, 689, 689, 749, 749, 840, 840, 898, 898], "M": [91, 91, 113, 113, 150, 150, 201, 201, 250, 250, 302, 302, 328, 328, 341, 341, 348, 348, 349, 349, 386, 386, 393, 393, 406, 406, 429, 429, 446, 446, 455, 455, 501, 501, 517, 517, 530, 530, 545, 545, 552, 552, 566, 566, 689, 689, 695, 695, 748, 748, 822, 822, 890, 890], "A": [97, 97, 116, 116, 183, 183, 195, 195, 265, 265, 301, 301, 327, 327, 334, 334, 336, 336, 341, 341, 349, 349, 386, 386, 424, 424, 439, 439, 458, 458, 492, 492, 492, 492, 494, 494, 536, 536, 550, 550, 552, 552, 568, 568, 679, 679, 701, 701, 746, 746, 822, 822, 890, 890], "X": [123, 123, 141, 141, 168, 168, 230, 230, 244, 244, 265, 265, 319, 319, 319, 319, 329, 329, 368, 368, 378, 378, 389, 389, 411, 411, 427, 427, 437, 437, 475, 475, 483, 483, 506, 506, 536, 536, 573, 573, 581, 581, 661, 661, 693, 693, 698, 698, 750, 750, 831, 831, 894, 894], "R": [126, 126, 141, 141, 178, 178, 228, 228, 238, 238, 281, 281, 291, 291, 314, 314, 341, 341, 358, 358, 377, 377, 391, 391, 401, 401, 427, 427, 438, 438, 485, 485, 486, 486, 506, 506, 550, 550, 564, 564, 583, 583, 662, 662, 672, 672, 714, 714, 750, 750, 831, 831, 890, 890]}, "dispersion_cm-1": {"(ζ, 0, 0)": {"ζ = 0": [0, 0, 0, 88, 90, 174, 187, 255, 255, 275, 278, 283, 291, 325, 332, 332, 332, 333, 341, 376, 383, 383, 395, 398, 428, 439, 453, 459, 459, 459, 465, 468, 480, 496, 499, 499, 544, 544, 556, 576, 579, 582, 609, 643, 679, 686, 686, 704, 736, 776, 813, 868, 885, 905], "ζ = 1/4*": [80, 101, 116, 124, 127, 156, 207, 240, 241, 242, 277, 294, 298, 301, 328, 340, 342, 352, 353, 377, 382, 385, 386, 387, 410, 410, 438, 441, 442, 458, 461, 479, 494, 495, 496, 507, 536, 542, 556, 577, 584, 585, 629, 654, 675, 691, 699, 710, 725, 792, 794, 854, 888, 903], "ζ = 1/2": [123, 123, 141, 141, 168, 168, 230, 230, 244, 244, 265, 265, 319, 319, 319, 319, 329, 329, 368, 368, 378, 378, 389, 389, 411, 411, 427, 427, 437, 437, 475, 475, 483, 483, 506, 506, 536, 536, 573, 573, 581, 581, 661, 661, 693, 693, 698, 698, 750, 750, 831, 831, 894, 894]}, "(ζ, ζ, 0)": {"ζ = 0": [0, 0, 0, 88, 90, 174, 187, 255, 255, 275, 278, 283, 291, 325, 332, 332, 332, 333, 341, 376, 383, 383, 395, 398, 428, 439, 453, 459, 459, 459, 465, 468, 480, 496, 499, 499, 544, 544, 556, 576, 579, 582, 609, 643, 679, 686, 686, 704, 736, 776, 813, 868, 885, 905], "ζ = 1/4": [82, 90, 105, 145, 150, 167, 219, 240, 243, 256, 270, 275, 295, 322, 333, 337, 341, 347, 359, 366, 367, 368, 398, 400, 407, 421, 424, 425, 437, 455, 457, 465, 494, 502, 508, 517, 526, 548, 557, 561, 568, 583, 607, 655, 667, 690, 700, 713, 721, 780, 804, 851, 881, 902], "ζ = 1/2": [91, 91, 113, 113, 150, 150, 201, 201, 250, 250, 302, 302, 328, 328, 341, 341, 348, 348, 349, 349, 386, 386, 393, 393, 406, 406, 429, 429, 446, 446, 455, 455, 501, 501, 517, 517, 530, 530, 545, 545, 552, 552, 566, 566, 689, 689, 695, 695, 748, 748, 822, 822, 890, 890]}, "(0, 0, ζ)": {"ζ = 0": [0, 0, 0, 88, 88, 174, 187, 255, 255, 275, 275, 278, 283, 325, 325, 332, 332, 333, 376, 376, 378, 383, 383, 398, 398, 428, 453, 459, 459, 459, 468, 468, 480, 499, 499, 544, 544, 556, 570, 579, 579, 582, 643, 643, 655, 679, 686, 686, 736, 776, 813, 862, 885, 905], "ζ = 1/4*": [44, 44, 86, 88, 88, 183, 186, 240, 242, 242, 272, 272, 324, 325, 330, 330, 337, 337, 362, 375, 375, 382, 382, 400, 400, 405, 460, 460, 467, 467, 467, 469, 495, 496, 497, 544, 544, 544, 576, 580, 580, 582, 641, 641, 660, 677, 687, 687, 739, 765, 823, 854, 890, 903], "ζ = 1/2": [69, 69, 85, 85, 156, 156, 205, 205, 229, 229, 269, 269, 331, 331, 335, 335, 340, 340, 367, 367, 373, 373, 382, 382, 403, 403, 464, 464, 465, 465, 484, 484, 485, 485, 521, 521, 543, 543, 580, 580, 581, 581, 639, 639, 670, 670, 689, 689, 749, 749, 840, 840, 898, 898]}}, "density_of_states": {"bin_width_cm-1": 50, "percent_of_modes": [0, 2, 6, 3, 6, 6, 10, 12, 9, 8, 8, 8, 2, 6, 4, 2, 3, 3, 1]}, "mean_frequency_cm-1": 451, "mean_frequency_by_element_cm-1": {"Al": 398, "W": 196, "O": 511}, "debye_temperature_of_the_mean_frequency_K": 864, "widest_gap_cm-1": 11, "branch_groups": [{"branches": 52, "range_cm-1": [0, 868], "kinetic_energy_percent": {"O": 66, "Al": 23, "W": 12}}, {"branches": 2, "range_cm-1": [879, 905], "kinetic_energy_percent": {"O": 95}}], "zero_point_energy_meV_per_atom": 83.8, "vibrational_free_energy_meV_per_atom": {"50 K": 84, "100 K": 83, "200 K": 78, "298 K": 67, "600 K": 1, "1000 K": -139}, "vibrational_entropy_J_per_K_mol_atoms": {"50 K": 0.4, "100 K": 2.2, "200 K": 7.8, "298 K": 13.6, "600 K": 27.5, "1000 K": 39.4}, "isochoric_heat_capacity_J_per_K_mol_atoms": {"50 K": 1.2, "100 K": 4.5, "200 K": 12.1, "298 K": 16.9, "600 K": 22.3, "1000 K": 23.9}, "isochoric_specific_heat_at_298_K_J_per_g_K": 0.456, "mean_on_site_force_constant_N_per_m": {"Al": 283, "W": 662, "O": 280}, "rms_displacement_along_one_axis_at_298_K_Å": {"Al": 0.06, "W": 0.049, "O": 0.063}, "rms_displacement_along_one_axis_at_0_K_Å": {"Al": 0.043, "W": 0.025, "O": 0.05}, "rms_displacement_by_axis_at_298_K_Å": {"Al": {"c": 0.052, "perpendicular to c": 0.064}, "W": {"c": 0.044, "perpendicular to c": 0.051}, "O": {"c": 0.06, "perpendicular to c": 0.065}}}, "ground_state": {"method": "r²SCAN", "program": "dft", "energy_above_hull_meV_per_atom": 13, "magnetic_order": "none"}, "notes_on_the_results": {"notes": ["The optical frequencies at Γ are without the shift of the longitudinal modes, which takes none above the highest.", "The zone's boundary is listed only where a wave doubles the cell. The softest mode there has 73% of its kinetic energy on W, 14% on O and 13% on Al, and moves the atoms mostly perpendicular to c. W moves furthest."]}, "run_times": {"this_property": ["r²SCAN single point (18 atoms, 128 k-points): 21 s on 4 vCPUs (AMD EPYC).", "r²SCAN single point, 59 runs: from 10 s (18 atoms, 128 k-points) to 59 s (72 atoms, 32 k-points) on 16 vCPUs, summing to 26 min.", "r²SCAN DFPT permittivity and Born charges with their ground state (18 atoms, 100 k-points, further k-points of its own for the field's response): 19 s on 16 vCPUs (AMD EPYC).", "phonopy, phonon spectrum and thermal properties from given force constants (18 atoms): 5 s on 4 vCPUs (Intel Xeon).", "phonopy, phonon density of states from given force constants (18 atoms): 2 s on 4 vCPUs (Intel Xeon).", "phonopy, phonon dispersion from given force constants (18 atoms): 1 s on 4 vCPUs (Intel Xeon).", "Together these used 7.1 vCPU-hours."]}}